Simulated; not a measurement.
{"formula": "CsAuSiS3", "space_group": "C2/m", "property": "Mössbauer parameters", "of": {"nucleus": "197Au"}, "method": {"name": "r²SCAN+rVV10", "program": "dft", "known_error": "Those of linear gold(I) were 11 to 38% too small, and those of square-planar gold(III) up to 1.9 mm/s off, most of all where the measured one is near zero."}, "notes": ["Spin–orbit coupling is left out, which can move the gradients at and beside Au. In our tests it moved some heavy elements' by next to nothing, and Bi's in Bi₂Se₃ by over half.", "The line was fitted to shifts from −1.47 to +2.45 mm/s, so one outside that range may be further off.", "The remaining notes are on the crystal's structure and ground state.", "The gap in r²SCAN+rVV10 is typically 20 to 30% too narrow, by our tests."], "values": {"sites": {"Au": {"isomer_shift_mm_per_s": null, "quadrupole_splitting_mm_per_s": -6.15, "Vzz_1e21_V_per_m2": -57.9, "asymmetry": 0.01, "Vzz_axis": "towards a neighbouring S"}}}, "structure": {"cell": {"a": 12.875, "b": 7.178, "c": 7.936, "beta": 113.75}, "sites": [["Cs", "4i", 0.1606, 0, 0.7528], ["Au", "4g", 0, 0.258, 0], ["Si", "4i", 0.4382, 0, 0.6144], ["S", "4i", 0.3807, 0, 0.3162], ["S", "8j", 0.1145, 0.248, 0.3096]], "relaxed_in": "r²SCAN+rVV10", "starting_structure": "a calculated one from the Alexandria database"}, "ground_state": {"method": "r²SCAN+rVV10", "program": "dft", "energy_above_hull_meV_per_atom": 0, "magnetic_order": "none"}, "notes_on_the_results": {"notes": ["The parameters are for atoms at rest. Velocities are for the γ ray of 77.3 keV. The splitting has the sign of eQVzz, for the ground level's tabulated quadrupole moment Q of +547 mb (Stone, IAEA, INDC(NDS)-0833, 2021).", "At Au the isomer shift comes out as +2.95 mm/s.", "By Löwdin's projections in the DFT code, Au's d orbitals hold 9.67 electrons, and dxy + dx²−y² − (dxz + dyz)/2 − dz² is +0.25, with z along the axis of Vzz. These counts move charge from anions to cations, so they compare only between sites with like neighbours, and to about 0.03 electron. A positive imbalance makes Vzz more positive, but uneven p orbitals, which aren't counted, often outweigh it.", "The isomer shift is against a source in Pt, from the density at the nucleus by a straight line that is fitted to the measured shifts of 12 sites. It misses those by nearly a fifth of their range, so the shift isn't given as a value."]}, "run_times": {"this_property": ["r²SCAN+rVV10 single point with electric field gradients (12 atoms, 120 k-points): 28 s on 4 vCPUs (Intel Xeon).", "r²SCAN+rVV10 single point (12 atoms, 120 k-points): 16 s on 16 vCPUs (Intel Xeon).", "Together these used 6.1 vCPU-minutes."]}}